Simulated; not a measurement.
{"material": "amorphous SiO₂/largely crystalline HfO₂ with an oxide layer of Sr", "family": "dipole layers between amorphous silica and largely crystalline hafnia", "design": {"dopant": "Sr", "codopant": null, "share": 50}, "added_cations_1e14_per_cm2": {"Sr": 7.26}, "method": "Learned potentials made this structure. NEP89 quenched the two films, and PET-MAD relaxed them, and then, with every mass set to 25 u, melted the middle of the stack at 5000 K, held it at 3200 K for 4.5 ps, cooled it to 1400 K in 9 ps and then to 100 K, and relaxed it. r²SCAN at 500 eV (PAW, Γ point, dipole correction) then relaxed it for up to 12 steps, towards 0.12 eV/Å. Atoms tagged 0 stayed where the potentials put them, and those tagged 2 moved as one body. The undoped stacks' and crystalline oxides' values were calculated beforehand in the DFT code, with the same PAW files. A threshold shift is the vacuum step of a blank, which is the same stack with a layer of HfO₂, less this stack's.", "check_against_measurements": "This method missed its check: for six elements, differences between mean shifts were 0.32 V off, where 0.25 was allowed and predicting no change gives 0.44. That supports a large change's direction, and not its size. The other quantities are unchecked. Measured with Sr alone, in other stacks: the most negative of five caps of unknown dose (Kirsch et al., Applied Physics Letters, 2008), whose shifts were 0.25 to 0.6 V in size (Sivasubramani et al., VLSI Symposium 2007).", "limits": "There is no silicon channel, gate metal or fixed charge, and the layer was put at the interface by hand. The potentials have no explicit long-range electrostatics. PET-MAD's energies favour large dipoles more than r²SCAN's do, so it probably exaggerates differences between layers. The slab's free faces can set its gap. The melt's height is fixed by an assumed volume for each oxide, which the added thickness mostly repeats.", "note": "This is one small glass. Its step scatters from glass to glass by 0.6 to 1.2 V, depending on the layer, so only the mean of many is a prediction. A state's shares are as the DFT code divides it among the atoms, and another division would give other shares.", "zero_of_the_shifts": "The blank only adds HfO₂ to HfO₂, which should shift nothing, yet its vacuum step lies 0.26 ± 0.05 V from that of the stack with no layer, for an unknown cause. So the zero of these shifts is unsure by about that much, and those from the blank were mostly more negative than the measured ones.", "threshold_shift_of_all_cells_V": {"mean": -1.185, "standard_error": 0.085, "cells": 127, "mean_from_the_stack_with_no_layer": -0.909}, "r2SCAN": {"vacuum_step_hafnia_less_silica_eV": 0.242, "slab_gap_eV": 3.894, "highest_filled_state_shares": {"O": 0.95, "Si": 0.0, "Hf": 0.05, "Sr": 0.0}, "lowest_empty_state_shares": {"O": 0.67, "Si": 0.19, "Hf": 0.03, "Sr": 0.1}, "threshold_shift_V": -2.082, "largest_force_left_eV_per_angstrom": 0.109, "dopants": {"Sr": {"effective_coordination_number": 5.4, "oxygen_bond_angstrom": 2.534, "share_of_its_oxygens_on_Si": 0.53, "share_of_its_oxygens_on_Hf": 0.62}}, "Si_O_Si_bridges": 42, "oxygens_on_one_Si": 12, "O_O_bonds": 0}, "structure_from_the_learned_potentials": {"cell_angstrom": [10.5, 10.5, 29.0], "elements": "O Si O Si O O Si Si O Si O Si O O O O Si O O O O Si Si O O O Si O O O O O Si O O O O Si O O O O Si O O Si Si Si O O O Si O O Si O O O O O O Si Si O O O O O Si Si Si Si O Hf O O Hf O O O Hf Hf O O O Hf O Hf O Hf O O Hf O O O O Hf O O O O O Hf Hf O O Hf Hf O O Hf Hf O Hf O O Hf O O O O O O O O Hf O Hf O Hf O O O O O O Hf O O O Hf Hf Hf Sr O O Sr Sr O Sr Sr Sr Sr O Sr O O O O", "tags": "0011100001111100010101111001100101010111011010111111001101100000000000111122222221121211112122221211111121212222222221211112222111221212111121111111111111111111", "positions_angstrom": [[10.264, 2.8, 5.326], [2.263, 7.018, 6.87], [2.717, 4.596, 12.488], [6.958, 0.251, 12.092], [4.265, 8.889, 9.862], [3.798, 2.827, 8.115], [10.419, 5.594, 7.366], [8.931, 3.667, 5.834], [3.517, 6.931, 5.867], [6.015, 6.901, 13.149], [4.499, 3.834, 10.605], [3.692, 2.609, 9.76], [7.967, 4.254, 11.49], [3.077, 9.96, 12.818], [2.628, 7.058, 8.45], [5.298, 7.05, 7.691], [6.586, 6.3, 8.283], [7.778, 9.802, 13.057], [7.691, 7.498, 8.348], [9.034, 6.393, 10.388], [1.378, 5.684, 6.687], [1.466, 9.617, 12.799], [4.592, 9.714, 13.428], [9.111, 2.552, 9.817], [0.88, 10.25, 11.312], [4.754, 1.205, 6.174], [3.985, 2.627, 6.511], [6.563, 10.136, 10.606], [3.026, 1.37, 17.755], [5.816, 10.239, 8.144], [1.142, 0.468, 5.956], [5.1, 8.214, 12.911], [9.658, 3.0, 8.396], [4.758, 9.807, 14.992], [2.437, 2.69, 5.962], [3.742, 2.828, 15.494], [10.167, 6.987, 8.142], [7.631, 5.704, 10.944], [2.217, 2.684, 10.354], [5.459, 0.441, 12.752], [7.506, 3.908, 5.048], [1.729, 8.185, 10.356], [5.235, 10.242, 9.687], [3.308, 9.922, 7.266], [0.811, 0.173, 13.854], [5.055, 7.336, 6.104], [0.742, 9.41, 9.908], [9.083, 7.528, 9.185], [6.514, 5.702, 9.777], [7.743, 1.681, 11.893], [9.673, 8.876, 9.842], [3.992, 5.037, 11.624], [1.452, 8.335, 6.362], [1.031, 9.946, 8.362], [3.188, 7.67, 9.849], [1.278, 2.113, 15.821], [5.306, 8.948, 5.88], [3.608, 6.369, 10.716], [5.139, 5.54, 12.718], [5.923, 6.235, 5.238], [10.247, 4.506, 8.548], [1.723, 9.815, 6.941], [6.281, 4.722, 5.809], [6.855, 5.044, 7.299], [4.933, 3.802, 5.881], [8.547, 2.899, 7.217], [9.44, 5.187, 6.144], [0.447, 2.175, 7.811], [0.943, 2.064, 6.241], [4.836, 10.209, 6.838], [2.674, 2.541, 16.64], [8.796, 2.81, 11.431], [2.269, 3.929, 17.477], [0.224, 0.369, 15.81], [0.523, 6.4, 23.888], [0.518, 8.842, 23.95], [9.273, 2.454, 23.527], [2.269, 6.449, 21.93], [4.019, 6.399, 23.887], [2.27, 1.202, 21.946], [2.269, 7.695, 23.519], [4.386, 6.202, 18.194], [9.716, 5.727, 15.264], [9.27, 9.174, 22.137], [3.832, 5.098, 20.125], [5.772, 2.454, 23.528], [6.884, 7.925, 17.171], [5.646, 1.072, 19.784], [5.814, 4.973, 17.531], [2.366, 7.632, 20.136], [5.767, 6.453, 21.929], [0.31, 0.68, 18.023], [0.522, 5.036, 22.412], [2.27, 3.92, 22.13], [7.521, 8.842, 23.952], [0.521, 3.598, 23.946], [4.787, 7.888, 19.126], [9.27, 7.698, 23.52], [9.912, 7.277, 17.8], [2.301, 6.406, 18.613], [7.941, 7.68, 20.007], [9.127, 8.572, 15.492], [7.411, 0.126, 20.306], [9.299, 6.334, 19.667], [4.02, 10.288, 22.428], [5.579, 2.89, 19.29], [9.273, 6.45, 21.933], [0.217, 9.044, 18.386], [7.522, 10.29, 22.43], [5.772, 3.924, 22.133], [7.522, 1.156, 23.905], [2.271, 2.452, 23.528], [0.52, 10.288, 22.428], [9.274, 3.92, 22.128], [7.524, 5.036, 22.409], [0.524, 1.155, 23.904], [4.018, 8.84, 23.948], [7.129, 4.042, 18.78], [4.022, 1.154, 23.903], [3.777, 6.694, 16.403], [3.931, 0.236, 20.311], [2.243, 9.264, 18.998], [8.43, 2.49, 18.628], [5.772, 9.178, 22.14], [7.524, 3.599, 23.942], [5.771, 1.206, 21.946], [5.77, 7.696, 23.519], [0.384, 10.438, 20.332], [9.214, 0.916, 19.549], [8.562, 5.236, 17.858], [4.02, 5.036, 22.411], [2.269, 9.174, 22.137], [7.726, 5.023, 20.321], [9.271, 1.201, 21.947], [8.767, 9.782, 18.428], [7.519, 6.401, 23.883], [0.436, 5.13, 20.262], [2.075, 4.367, 19.461], [0.43, 7.771, 20.076], [1.301, 2.599, 19.766], [4.02, 3.597, 23.944], [8.494, 6.881, 16.326], [2.086, 0.845, 19.553], [6.812, 8.77, 18.898], [1.96, 2.239, 12.959], [6.727, 6.658, 14.558], [9.036, 1.254, 15.758], [9.79, 3.505, 16.502], [4.921, 4.844, 15.24], [1.086, 8.124, 13.204], [1.347, 6.978, 15.577], [0.921, 4.727, 10.852], [7.223, 10.144, 15.64], [9.176, 7.945, 13.191], [1.178, 9.165, 16.559], [3.816, 9.445, 17.087], [10.188, 3.053, 12.166], [4.415, 1.125, 9.984], [7.219, 6.837, 12.02], [5.874, 10.474, 18.128]]}, "structure_after_r2SCAN": {"cell_angstrom": [10.5, 10.5, 29.0], "elements": "O Si O Si O O Si Si O Si O Si O O O O Si O O O O Si Si O O O Si O O O O O Si O O O O Si O O O O Si O O Si Si Si O O O Si O O Si O O O O O O Si Si O O O O O Si Si Si Si O Hf O O Hf O O O Hf Hf O O O Hf O Hf O Hf O O Hf O O O O Hf O O O O O Hf Hf O O Hf Hf O O Hf Hf O Hf O O Hf O O O O O O O O Hf O Hf O Hf O O O O O O Hf O O O Hf Hf Hf Sr O O Sr Sr O Sr Sr Sr Sr O Sr O O O O", "tags": "0011100001111100010101111001100101010111011010111111001101100000000000111122222221121211112122221211111121212222222221211112222111221212111121111111111111111111", "positions_angstrom": [[10.264, 2.8, 5.326], [2.263, 7.018, 6.87], [2.703, 4.608, 12.482], [6.837, 0.317, 12.066], [4.219, 8.897, 9.831], [3.798, 2.827, 8.115], [10.419, 5.594, 7.366], [8.931, 3.667, 5.834], [3.517, 6.931, 5.867], [5.855, 7.016, 13.028], [4.468, 3.827, 10.576], [3.626, 2.615, 9.75], [7.875, 4.292, 11.505], [2.901, 10.084, 12.642], [2.628, 7.058, 8.45], [5.298, 7.05, 7.691], [6.586, 6.3, 8.283], [7.63, 9.849, 13.012], [7.691, 7.498, 8.348], [8.988, 6.394, 10.387], [1.378, 5.684, 6.687], [1.301, 9.694, 12.703], [4.376, 9.791, 13.297], [9.082, 2.599, 9.821], [0.744, 10.321, 11.22], [4.754, 1.205, 6.174], [3.985, 2.627, 6.511], [6.471, 10.18, 10.595], [2.357, 1.707, 17.586], [5.816, 10.239, 8.144], [1.142, 0.468, 5.956], [4.927, 8.312, 12.745], [9.658, 3.0, 8.396], [4.37, 9.864, 14.865], [2.437, 2.69, 5.962], [3.081, 3.117, 15.317], [10.167, 6.987, 8.142], [7.571, 5.746, 10.961], [2.147, 2.76, 10.308], [5.336, 0.518, 12.738], [7.506, 3.908, 5.048], [1.673, 8.213, 10.336], [5.165, 10.259, 9.663], [3.308, 9.922, 7.266], [0.585, 0.226, 13.732], [5.055, 7.336, 6.104], [0.682, 9.427, 9.879], [9.073, 7.519, 9.181], [6.47, 5.722, 9.777], [7.626, 1.738, 11.845], [9.622, 8.887, 9.795], [3.939, 5.037, 11.559], [1.452, 8.335, 6.362], [1.031, 9.946, 8.362], [3.133, 7.694, 9.849], [0.691, 2.252, 15.534], [5.306, 8.948, 5.88], [3.524, 6.369, 10.681], [5.08, 5.61, 12.601], [5.923, 6.235, 5.238], [10.247, 4.506, 8.548], [1.723, 9.815, 6.941], [6.281, 4.722, 5.809], [6.855, 5.044, 7.299], [4.933, 3.802, 5.881], [8.547, 2.899, 7.217], [9.44, 5.187, 6.144], [0.447, 2.175, 7.811], [0.943, 2.064, 6.241], [4.836, 10.209, 6.838], [1.969, 2.805, 16.426], [8.711, 2.851, 11.433], [1.409, 4.2, 17.165], [-0.404, 0.48, 15.526], [-0.292, 6.644, 23.612], [-0.298, 9.086, 23.674], [8.457, 2.698, 23.251], [1.453, 6.694, 21.654], [3.203, 6.643, 23.611], [1.454, 1.446, 21.67], [1.453, 7.94, 23.243], [3.69, 6.422, 18.079], [9.199, 6.072, 14.979], [8.454, 9.418, 21.861], [3.049, 5.25, 19.853], [4.956, 2.698, 23.251], [6.342, 8.225, 16.899], [4.87, 1.327, 19.505], [5.076, 5.216, 17.315], [1.486, 7.923, 19.94], [4.951, 6.698, 21.653], [-0.396, 0.911, 17.702], [-0.293, 5.281, 22.136], [1.454, 4.164, 21.854], [6.705, 9.086, 23.676], [-0.295, 3.843, 23.67], [4.169, 8.16, 18.821], [8.454, 7.942, 23.244], [9.301, 7.46, 17.613], [1.565, 6.684, 18.396], [7.186, 7.957, 19.755], [8.703, 8.936, 15.435], [6.639, 0.4, 20.027], [8.509, 6.6, 19.424], [3.204, 10.533, 22.152], [4.919, 3.149, 19.058], [8.457, 6.694, 21.657], [-0.531, 9.315, 18.112], [6.706, 10.534, 22.154], [4.956, 4.169, 21.856], [6.706, 1.401, 23.629], [1.455, 2.696, 23.252], [-0.296, 10.533, 22.152], [8.458, 4.164, 21.852], [6.708, 5.28, 22.133], [-0.292, 1.399, 23.628], [3.203, 9.084, 23.672], [6.442, 4.271, 18.456], [3.206, 1.398, 23.627], [3.162, 6.914, 16.263], [3.152, 0.507, 20.046], [1.489, 9.534, 18.804], [7.774, 2.748, 18.274], [4.956, 9.422, 21.864], [6.708, 3.843, 23.666], [4.955, 1.45, 21.67], [4.954, 7.94, 23.243], [-0.41, 10.707, 20.044], [8.447, 1.189, 19.289], [7.833, 5.505, 17.515], [3.204, 5.28, 22.135], [1.454, 9.419, 21.861], [6.955, 5.261, 20.015], [8.456, 1.445, 21.671], [8.028, 10.073, 18.146], [6.703, 6.646, 23.607], [-0.349, 5.408, 19.99], [1.262, 4.616, 19.188], [-0.404, 8.08, 19.87], [0.465, 2.859, 19.466], [3.204, 3.841, 23.668], [7.914, 7.138, 16.099], [1.316, 1.114, 19.308], [6.103, 9.05, 18.615], [1.845, 2.313, 13.135], [6.382, 6.823, 14.512], [8.486, 1.518, 15.361], [9.193, 3.685, 16.22], [4.264, 5.161, 15.038], [0.951, 8.196, 13.097], [0.809, 7.047, 15.796], [0.859, 4.734, 10.896], [6.709, 10.416, 15.554], [9.07, 8.048, 13.191], [0.624, 9.372, 16.402], [3.136, 9.667, 16.863], [10.088, 3.109, 12.191], [4.312, 1.115, 9.954], [7.147, 6.912, 12.002], [5.154, 10.754, 17.844]]}, "run_times": ["melt and quench of 2 cells with the learned potential PET-MAD, 64 runs (160 atoms): 2,060 to 5,392 s each on 4 vCPUs (AMD EPYC, Intel Xeon).", "r²SCAN relaxation, 127 runs (160 atoms): 83 to 706 s each on 16 vCPUs (AMD EPYC, Intel Xeon).", "HSE06 single point, 4 runs (160 atoms): 406 to 810 s each on 16 vCPUs (AMD EPYC, Intel Xeon)."]}